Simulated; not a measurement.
{"formula": "NH4CsF2", "space_group": "Pnma", "property": "elastic stiffness", "method": {"name": "r²SCAN, from the stresses under strains of about 1% with the atoms relaxed, at 0 K", "program": "dft", "known_error": "In our tests of r²SCAN on semiconductors and insulators without moments, the bulk modulus was typically 6% from the measured one (167 crystals), and the shear modulus 4%, mostly too high (57)."}, "notes": ["The constants are the independent ones, in Voigt's notation, with x along a and y in the plane of a and b.", "The first three moduli are a polycrystal's, as Hill's means of Reuss's and Voigt's bounds, and they give the sound speeds and the Debye temperature. The hydrostatic bulk modulus is a single crystal's, in the limit of zero pressure. The minimum conductivity is Cahill's estimate of what vibrations alone would carry in the same solid fully disordered, at high temperature, and isn't the crystal's.", "An elastically stable crystal can still have unstable vibrations.", "The remaining notes are on the crystal's structure and ground state.", "The gap in r²SCAN is typically 20 to 30% too narrow, by our tests."], "values": {"bulk_modulus_GPa": 17.9, "shear_modulus_GPa": 8.3, "young_modulus_GPa": 21.6, "poisson_ratio": 0.3, "elastically_stable": true, "elastic_constants_GPa": {"C11": 24.3, "C12": 11.6, "C13": 11.2, "C22": 36.5, "C23": 14.5, "C33": 29.2, "C44": 10.1, "C55": 7.2, "C66": 7.3}, "density_g_per_cm3": 3.1, "hydrostatic_bulk_modulus_GPa": 17.5, "bulk_modulus_bounds_GPa": [17.5, 18.3], "shear_modulus_bounds_GPa": [8.2, 8.4], "universal_anisotropy_index": 0.18, "bulk_over_shear_modulus": 2.15, "young_moduli_along_x_y_z_GPa": [18.8, 27.5, 21.3], "linear_compressibilities_along_x_y_z_per_TPa": [27.3, 11.5, 18.0], "longitudinal_sound_speed_km_per_s": 3.06, "transverse_sound_speed_km_per_s": 1.64, "mean_sound_speed_km_per_s": 1.83, "debye_temperature_K": 234, "minimum_lattice_thermal_conductivity_W_per_m_K": 0.65}, "structure": {"cell": {"a": 7.189, "b": 4.139, "c": 13.622}, "sites": [["Cs", "4c", 0.1084, 0.25, 0.1444], ["N", "4c", 0.3574, 0.25, 0.8934], ["H", "4c", 0.2658, 0.25, 0.8331], ["H", "4c", 0.4895, 0.25, 0.8639], ["H", "8d", 0.1698, 0.545, 0.4361], ["F", "4c", 0.1365, 0.25, 0.7398], ["F", "4c", 0.2593, 0.25, 0.4984]], "relaxed_in": "r²SCAN", "starting_structure": "a calculated one from the Materials Project"}, "ground_state": {"method": "r²SCAN", "program": "dft", "energy_above_hull_meV_per_atom": 0, "magnetic_order": "none"}, "run_times": {"this_property": ["r²SCAN relaxation in a fixed cell for the elastic constants, 7 runs (32 atoms, 60 k-points): from 9 s (1 step) to 28 s (6 steps) on 16 vCPUs (AMD EPYC), summing to 2.3 min."]}}